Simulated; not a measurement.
{"formula": "Ce2MnCoSb2O2", "space_group": "Pm", "property": "altermagnetism and spin splitting", "method": {"name": "r²SCAN", "program": "dft", "known_error": "Its classing of a given order agreed with a second analysis for all 137 antiferromagnets in our tests, so it is as sure as the calculated order and structure."}, "notes": ["The values leave out spin–orbit coupling.", "The remaining notes are on the crystal's structure and ground state.", "r²SCAN leaves the 4f electron of trivalent Ce at the Fermi level, which can make an insulator a metal. A partly filled 4f shell has several states in r²SCAN, and a calculation can end in one that is up to 0.1 eV per atom above the lowest.", "r²SCAN can give a metal moments that are too large, or that the real one lacks, and can choose the wrong order."], "caution": "The crystal's structure or ground state is in some doubt; see the notes after the results.", "values": {"is_altermagnet": false, "largest_spin_moment_within_a_sphere_μB": 3.86}, "structure": {"cell": {"a": 4.109, "b": 4.103, "c": 9.446, "beta": 91.35}, "sites": [["Ce", "1a", 0, 0, 0], ["Ce", "1b", 0.4877, 0.5, 0.7523], ["Mn", "1a", 0.4659, 0, 0.3742], ["Co", "1b", 0.0187, 0.5, 0.3755], ["Sb", "1a", 0.9768, 0, 0.5527], ["Sb", "1b", 0.5158, 0.5, 0.1958], ["O", "1a", 0.4983, 0, 0.8755], ["O", "1b", 0.997, 0.5, 0.8745]], "relaxed_in": "r²SCAN", "starting_structure": "a calculated one from the Open Quantum Materials Database"}, "ground_state": {"method": "r²SCAN", "program": "dft", "energy_above_hull_meV_per_atom": 46, "magnetic_order": "antiferromagnetic"}, "notes_on_the_results": {"notes": ["In the calculated order, Mn and Co spins are parallel out to 2.75 Å, and opposed in all of the Co–Mn pairs at 3.06 Å and in half of the Co–Co pairs at 4.11 Å. In the calculated order, Ce spins are opposed in half of the Ce1–Ce2 pairs at 3.73 Å and in half of the Ce1–Ce1 pairs at 4.11 Å. An element's sites are numbered as they come in the structure. The real crystal's pattern can be another.", "It isn't an altermagnet, since a translation takes one spin's atoms to the other's, which makes the two spins' bands the same at every k-point. None of the orders that were searched is one.", "The remaining notes are on the crystal's structure and ground state.", "The crystal's relaxation began in space group P-4m2 with 8 atoms in the primitive cell, and didn't keep that symmetry.", "Spin–orbit coupling takes the ground state's density of states at the Fermi level from 0.44 to 0.65 per eV per atom. So large a change may come from a sharp peak, and is then unreliable."]}}